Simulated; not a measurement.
{"formula": "C11H8HgI3N3O", "space_group": "C2/m", "property": "Bader charges", "method": {"name": "r²SCAN+rVV10, with Bader's analysis of the density", "program": "our DFT code", "known_error": "In our tests on over 100 crystals, our DFT code's and VASP's mean charges of an element differed by 0.01 e in the median, and by about 0.3 e at most, in perchlorates, where our DFT code's match a calculation with all the electrons."}, "notes": ["Sites are numbered by element in the order of the structure's list, and are given only where an element's atoms differ by 0.05 e or more.", "A Bader charge is not an oxidation state: in a salt it's usually smaller, and in an alloy it also counts how the atoms share the space.", "Our own script averages the atoms' charges, and gives any maximum of the density on a bond between two like atoms of a non-metal or metalloid to those atoms.", "The values leave out spin–orbit coupling.", "The remaining notes are on the crystal's structure and ground state.", "In a crystal of molecules, the gap in r²SCAN+rVV10 was typically 35 to 45% narrower than by G₀W₀ in our tests."], "values": {"mean_charges_e": {"Hg": 0.53, "C": 0.36, "O": -1.21, "N": -1.31, "H": 0.14, "I": -0.15}, "charges_of_unlike_sites_e": {"C1": -0.03, "C2": 0.0, "C3": 0.55, "C4": 1.57, "C5": -0.01, "C6": 0.4, "C7": 0.56, "C8": -0.27, "C9": 0.02, "C10": 0.56, "C11": 0.61, "H1": 0.07, "H2": 0.14, "H3": 0.13, "H4": 0.05, "H5": 0.46, "H6": 0.1, "H7": 0.07, "H8": 0.09, "I1": -0.29, "I2": -0.29, "I3": 0.13}, "mean_basin_volumes_Å3": {"Hg": 25.6, "C": 9.7, "O": 18.3, "N": 14.1, "H": 6.3, "I": 47.5}}, "structure": {"cell": {"a": 13.85, "b": 6.655, "c": 17.432, "beta": 103.19}, "sites": [["Hg", "4i", 0.1575, 0, 0.4506], ["C", "4i", 0.1379, 0, 0.8611], ["C", "4i", 0.1478, 0, 0.9423], ["C", "4i", 0.1977, 0, 0.2651], ["C", "4i", 0.1986, 0, 0.1216], ["C", "4i", 0.2199, 0, 0.8275], ["C", "4i", 0.2432, 0, 0.9911], ["C", "4i", 0.2518, 0, 0.2071], ["C", "4i", 0.314, 0, 0.8773], ["C", "4i", 0.3266, 0, 0.9583], ["C", "4i", 0.3428, 0, 0.3596], ["C", "4i", 0.396, 0, 0.301], ["O", "4i", 0.1081, 0, 0.1018], ["N", "4i", 0.2443, 0, 0.3413], ["N", "4i", 0.2627, 0, 0.0731], ["N", "4i", 0.3511, 0, 0.2254], ["H", "4i", 0.0639, 0, 0.8233], ["H", "4i", 0.0831, 0, 0.9669], ["H", "4i", 0.1173, 0, 0.2502], ["H", "4i", 0.2109, 0, 0.7641], ["H", "4i", 0.3352, 0, 0.1018], ["H", "4i", 0.3798, 0, 0.4216], ["H", "4i", 0.4001, 0, 0.9969], ["H", "4i", 0.4764, 0, 0.3163], ["I", "4i", 0.0299, 0, 0.6281], ["I", "4i", 0.3105, 0, 0.577], ["I", "4i", 0.4413, 0, 0.8309]], "relaxed_in": "r²SCAN+rVV10", "starting_structure": "a measured one from the Crystallography Open Database"}, "ground_state": {"method": "r²SCAN+rVV10", "program": "our DFT code", "energy_above_hull_meV_per_atom": 258, "magnetic_order": "none"}, "run_times": {"this_property": ["Our DFT code, r²SCAN+rVV10 single point with Bader charges (54 atoms, 64 k-points): 66 s on 16 vCPUs (Intel Xeon)."]}}